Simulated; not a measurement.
{"material": "amorphous AlGaO₃ on Ge", "family": "amorphous insulators on silicon, germanium and other cubic channels", "design": {"channel": "Ge", "host": "Al", "guest": "Ga", "share": 0.5, "nitrogen": 0}, "what": "one cell of amorphous AlGaO₃", "formula": "Al25Ga25O75", "method": "Quenched from the melt with the learned potential PET-MAD, which also gave the vibrations, and relaxed with its cell in r²SCAN (our DFT code). The gap with vibrations is from one snapshot, so its difference from the gap at rest is noisy. A gap is at Γ. It passes over one filled level for every 20 anions, and up to as many empty ones that are spread over fewer than ten atoms. The optical permittivity is from r²SCAN in VASP.", "check_against_measurements": {"summary": "This method failed its check, against internal photoemission from one group on 12 channels and photoemission from seven groups on silicon. Between channels, a change in the insulator's conduction edge over the channel's valence edge was 0.68 eV off (root mean square), where 0.5 was allowed and predicting no change gives 0.70. A change of insulator was 0.69 eV off for electrons, against 0.64, and 0.87 for holes, against 0.92. Without silica, both were about twice as far off as predicting no change. Against internal photoemission, the conduction edges of insulators other than silica lay 0.5 eV too low on silicon, on average, and 0.5 eV too high on germanium. Barriers for holes were 0.7 eV too high on average, and Al₂O₃'s and HfO₂'s on silicon 0.9 to 2.3 eV too high. Nine of the alloy channels weren't compared, SiGe among them. The channel's gap, which the barrier for electrons subtracts, is unchecked, as are the density, the permittivity and the bonds.", "properties": {}}, "caveats": ["By our own rule, a cell is partly crystallised if its cations' strongest Bragg peak is over half a perfect crystal's. Glassy ones have 0.15 to 0.4 of it, and some lie between.", "The hybrid's gaps of these glasses can miss those of real films by about 2 eV either way. Silica's is 9.9 eV against a measured 8.9 (Afanas'ev and Stesmans, 2000)."], "quench_ps": 15.0, "partly_crystallised": false, "density_g_cm3": 4.082, "optical_permittivity_zz": 3.074, "gap_ev": {"r2scan": 3.266, "hse06": 4.392, "dielectric_dependent_pbe0": 5.903, "dielectric_dependent_pbe0_with_vibrations": 5.781}, "cations": {"Al": {"anions_around": 4.48, "median_bond_angstrom": 1.799}, "Ga": {"anions_around": 4.48, "median_bond_angstrom": 1.884}}, "largest_force_left_ev_angstrom": 0.025, "structure_from_learned_potential": {"lattice_angstrom": [[11.404, 0.0, 0.0], [0.0, 11.404, 0.0], [0.0, 0.0, 11.404]], "sites_fractional": [["O", 0.0135, 0.8452, 0.7286], ["O", 0.8997, 0.6965, 0.5834], ["O", 0.669, 0.6753, 0.727], ["O", 0.8781, 0.0134, 0.3154], ["Al", 0.3802, 0.4475, 0.7955], ["O", 0.4002, 0.1857, 0.6338], ["Al", 0.9054, 0.1648, 0.2931], ["O", 0.0952, 0.1053, 0.1916], ["Al", 0.8141, 0.6953, 0.1402], ["O", 0.4189, 0.7424, 0.7063], ["O", 0.1934, 0.1419, 0.5034], ["O", 0.8739, 0.4574, 0.0339], ["Ga", 0.7126, 0.0273, 0.3346], ["O", 0.878, 0.7621, 0.3412], ["Al", 0.6523, 0.3076, 0.2863], ["O", 0.1069, 0.5959, 0.6523], ["Al", 0.6809, 0.7302, 0.8724], ["Al", 0.1575, 0.8666, 0.7988], ["Al", 0.2973, 0.9916, 0.9417], ["Al", 0.2455, 0.2501, 0.6044], ["Ga", 0.0187, 0.1808, 0.5531], ["Ga", 0.522, 0.6363, 0.6493], ["Ga", 0.743, 0.0237, 0.8159], ["Ga", 0.2537, 0.363, 0.1866], ["O", 0.2796, 0.967, 0.0985], ["Al", 0.4407, 0.4866, 0.0235], ["Ga", 0.9148, 0.9436, 0.6563], ["O", 0.058, 0.8503, 0.1971], ["Al", 0.7962, 0.6199, 0.6626], ["O", 0.085, 0.3657, 0.1693], ["O", 0.5196, 0.2389, 0.3504], ["Al", 0.4308, 0.8685, 0.3906], ["O", 0.9836, 0.3991, 0.7456], ["O", 0.5926, 0.5157, 0.0167], ["Ga", 0.1935, 0.62, 0.9461], ["O", 0.656, 0.0687, 0.4866], ["Ga", 0.8337, 0.3559, 0.7017], ["Al", 0.6505, 0.9216, 0.5391], ["O", 0.5036, 0.8866, 0.5294], ["O", 0.7311, 0.0748, 0.9715], ["O", 0.2904, 0.8451, 0.8792], ["O", 0.9042, 0.0562, 0.7811], ["Ga", 0.9179, 0.483, 0.8782], ["Ga", 0.7003, 0.9235, 0.0522], ["O", 0.4694, 0.4925, 0.6837], ["O", 0.3002, 0.6112, 0.4833], ["O", 0.8273, 0.8526, 0.129], ["O", 0.0877, 0.809, 0.4886], ["O", 0.1405, 0.0057, 0.88], ["O", 0.7737, 0.39, 0.8488], ["O", 0.8537, 0.2282, 0.6061], ["Al", 0.1558, 0.147, 0.3467], ["Ga", 0.4742, 0.2697, 0.5084], ["O", 0.6692, 0.4389, 0.3542], ["O", 0.2354, 0.3816, 0.754], ["O", 0.8881, 0.6183, 0.7927], ["O", 0.4619, 0.9482, 0.738], ["O", 0.1638, 0.606, 0.1044], ["O", 0.0001, 0.0192, 0.546], ["Ga", 0.1583, 0.9552, 0.5153], ["O", 0.683, 0.6539, 0.2152], ["Ga", 0.7159, 0.4202, 0.0085], ["Al", 0.4436, 0.8312, 0.8523], ["Ga", 0.6361, 0.7094, 0.3575], ["O", 0.6795, 0.8665, 0.3954], ["Ga", 0.152, 0.3362, 0.8923], ["O", 0.3393, 0.3475, 0.5103], ["O", 0.3308, 0.542, 0.9137], ["Al", 0.1078, 0.4502, 0.6685], ["O", 0.2742, 0.2275, 0.2835], ["O", 0.4578, 0.952, 0.9584], ["O", 0.4393, 0.9873, 0.2896], ["O", 0.8975, 0.2012, 0.1416], ["O", 0.6726, 0.3077, 0.125], ["O", 0.6184, 0.3191, 0.5605], ["O", 0.5752, 0.8384, 0.1204], ["Ga", 0.4164, 0.1512, 0.2626], ["O", 0.0152, 0.2119, 0.3884], ["Al", 0.9728, 0.7134, 0.4481], ["Al", 0.0453, 0.1121, 0.8201], ["Al", 0.0989, 0.6957, 0.2201], ["Ga", 0.2479, 0.4674, 0.4511], ["O", 0.7598, 0.2045, 0.3296], ["O", 0.1121, 0.7172, 0.8535], ["O", 0.6363, 0.1293, 0.7382], ["Al", 0.3762, 0.8704, 0.6263], ["Ga", 0.3922, 0.2415, 0.0003], ["O", 0.2448, 0.7441, 0.2766], ["Al", 0.2077, 0.7229, 0.4342], ["O", 0.7814, 0.4766, 0.6052], ["O", 0.4005, 0.3709, 0.1189], ["Al", 0.9151, 0.8793, 0.2524], ["O", 0.2827, 0.4846, 0.292], ["O", 0.2292, 0.9227, 0.6651], ["O", 0.1825, 0.9934, 0.3504], ["Al", 0.666, 0.4625, 0.5009], ["Ga", 0.0221, 0.4998, 0.1034], ["O", 0.7392, 0.6784, 0.0045], ["Al", 0.5805, 0.6771, 0.0771], ["O", 0.4549, 0.1347, 0.109], ["O", 0.1342, 0.3729, 0.5403], ["Ga", 0.6993, 0.1789, 0.5925], ["O", 0.7165, 0.8792, 0.8863], ["O", 0.226, 0.2733, 0.0229], ["Ga", 0.745, 0.1655, 0.0988], ["O", 0.9555, 0.6357, 0.1604], ["Ga", 0.4562, 0.9568, 0.1194], ["O", 0.0813, 0.4811, 0.9353], ["O", 0.3056, 0.8468, 0.4789], ["O", 0.3542, 0.1331, 0.877], ["Al", 0.0141, 0.6904, 0.725], ["O", 0.436, 0.6166, 0.1209], ["O", 0.6706, 0.0438, 0.1809], ["Ga", 0.4659, 0.1051, 0.76], ["Al", 0.1653, 0.9611, 0.2003], ["O", 0.0792, 0.6304, 0.3676], ["O", 0.6204, 0.6166, 0.5065], ["O", 0.4751, 0.7307, 0.3347], ["Ga", 0.3609, 0.6311, 0.2613], ["O", 0.4504, 0.3589, 0.901], ["O", 0.0305, 0.228, 0.9243], ["O", 0.7551, 0.9276, 0.6518], ["O", 0.5338, 0.7227, 0.9192], ["O", 0.1067, 0.1935, 0.6979], ["Ga", 0.0537, 0.2204, 0.0874]]}, "structure_after_r2scan": {"lattice_angstrom": [[11.213, 0.026, 0.28], [0.026, 11.573, 0.328], [0.28, 0.328, 11.357]], "sites_fractional": [["O", 0.001, 0.8354, 0.7341], ["O", 0.8998, 0.6851, 0.5869], ["O", 0.6694, 0.6858, 0.7404], ["O", 0.88, 0.0134, 0.3162], ["Al", 0.4014, 0.4352, 0.7779], ["O", 0.3919, 0.1663, 0.6272], ["Al", 0.9172, 0.1629, 0.2875], ["O", 0.0864, 0.1112, 0.2], ["Al", 0.8167, 0.6975, 0.1378], ["O", 0.412, 0.74, 0.7155], ["O", 0.1961, 0.1487, 0.498], ["O", 0.8743, 0.4733, 0.0357], ["Ga", 0.7135, 0.045, 0.3451], ["O", 0.8589, 0.7532, 0.3514], ["Al", 0.6591, 0.3186, 0.3029], ["O", 0.1172, 0.6018, 0.6298], ["Al", 0.6776, 0.7429, 0.8809], ["Al", 0.1455, 0.8568, 0.803], ["Al", 0.2774, 0.986, 0.9425], ["Al", 0.2476, 0.2447, 0.5993], ["Ga", 0.0217, 0.1785, 0.5528], ["Ga", 0.5312, 0.6543, 0.6557], ["Ga", 0.7383, 0.0328, 0.8298], ["Ga", 0.2582, 0.3644, 0.1722], ["O", 0.2662, 0.9722, 0.1012], ["Al", 0.4518, 0.5079, 0.0219], ["Ga", 0.9072, 0.9419, 0.6653], ["O", 0.0534, 0.8496, 0.2103], ["Al", 0.7892, 0.6134, 0.6712], ["O", 0.0856, 0.3685, 0.1656], ["O", 0.5254, 0.2305, 0.3466], ["Al", 0.4324, 0.868, 0.3897], ["O", 0.9919, 0.4029, 0.7353], ["O", 0.5947, 0.5026, 0.9623], ["Ga", 0.2046, 0.6075, 0.9292], ["O", 0.6505, 0.0774, 0.4988], ["Ga", 0.8387, 0.3539, 0.7065], ["Al", 0.6441, 0.9283, 0.5458], ["O", 0.4964, 0.8908, 0.5285], ["O", 0.734, 0.0867, 0.9806], ["O", 0.2768, 0.8388, 0.8901], ["O", 0.9002, 0.0554, 0.7822], ["Ga", 0.9292, 0.473, 0.8768], ["Ga", 0.7049, 0.9398, 0.0666], ["O", 0.4983, 0.4976, 0.6612], ["O", 0.3123, 0.5992, 0.4506], ["O", 0.8277, 0.8545, 0.134], ["O", 0.0797, 0.8031, 0.4805], ["O", 0.123, 0.9923, 0.8811], ["O", 0.7966, 0.3651, 0.8654], ["O", 0.8567, 0.2306, 0.6119], ["Al", 0.1597, 0.15, 0.347], ["Ga", 0.4793, 0.2497, 0.5051], ["O", 0.6404, 0.4377, 0.3858], ["O", 0.2444, 0.3882, 0.7409], ["O", 0.8889, 0.6076, 0.7935], ["O", 0.4518, 0.9458, 0.7368], ["O", 0.1676, 0.6076, 0.0901], ["O", 0.0009, 0.0185, 0.5519], ["Ga", 0.1505, 0.9414, 0.5145], ["O", 0.6834, 0.6648, 0.223], ["Ga", 0.7194, 0.4225, 0.0068], ["Al", 0.4341, 0.8352, 0.8586], ["Ga", 0.6568, 0.7235, 0.3689], ["O", 0.6801, 0.8839, 0.4001], ["Ga", 0.1596, 0.3303, 0.8786], ["O", 0.3534, 0.3463, 0.5118], ["O", 0.3512, 0.532, 0.898], ["Al", 0.1188, 0.4563, 0.6539], ["O", 0.2795, 0.2277, 0.2712], ["O", 0.4437, 0.955, 0.9547], ["O", 0.4306, 0.9904, 0.2866], ["O", 0.8983, 0.2083, 0.1364], ["O", 0.6757, 0.3216, 0.1395], ["O", 0.6082, 0.3062, 0.5767], ["O", 0.5698, 0.858, 0.1267], ["Ga", 0.4262, 0.1532, 0.2549], ["O", 0.0153, 0.2125, 0.3883], ["Al", 0.9674, 0.7053, 0.4469], ["Al", 0.0416, 0.1098, 0.8207], ["Al", 0.1069, 0.6957, 0.2131], ["Ga", 0.2582, 0.4522, 0.4341], ["O", 0.7695, 0.2113, 0.3356], ["O", 0.1186, 0.7004, 0.8345], ["O", 0.6287, 0.122, 0.748], ["Al", 0.3692, 0.8677, 0.6289], ["Ga", 0.392, 0.2391, 0.983], ["O", 0.2509, 0.7406, 0.269], ["Al", 0.205, 0.7141, 0.4315], ["O", 0.7593, 0.4726, 0.6273], ["O", 0.4041, 0.3741, 0.0872], ["Al", 0.9034, 0.8761, 0.2626], ["O", 0.2892, 0.4766, 0.2757], ["O", 0.2191, 0.9147, 0.6644], ["O", 0.1808, 0.996, 0.3558], ["Al", 0.6281, 0.4637, 0.5372], ["Ga", 0.0235, 0.5049, 0.1012], ["O", 0.7303, 0.6843, 0.0134], ["Al", 0.5807, 0.7065, 0.0966], ["O", 0.458, 0.1374, 0.0973], ["O", 0.1391, 0.3749, 0.5313], ["Ga", 0.7017, 0.1784, 0.6033], ["O", 0.7178, 0.8881, 0.9007], ["O", 0.2252, 0.2739, 0.0188], ["Ga", 0.7424, 0.1793, 0.1037], ["O", 0.9593, 0.6401, 0.1605], ["Ga", 0.4426, 0.967, 0.1148], ["O", 0.0916, 0.4729, 0.9288], ["O", 0.3021, 0.8313, 0.4809], ["O", 0.3275, 0.1258, 0.8756], ["Al", 0.014, 0.6842, 0.7124], ["O", 0.4555, 0.6126, 0.1329], ["O", 0.6716, 0.0558, 0.1922], ["Ga", 0.4537, 0.1019, 0.7651], ["Al", 0.1536, 0.9657, 0.2108], ["O", 0.0778, 0.6296, 0.3643], ["O", 0.6351, 0.6338, 0.5185], ["O", 0.4883, 0.7378, 0.3374], ["Ga", 0.374, 0.6293, 0.2806], ["O", 0.4569, 0.3123, 0.848], ["O", 0.0364, 0.2241, 0.9196], ["O", 0.7485, 0.9236, 0.6541], ["O", 0.5273, 0.7357, 0.9346], ["O", 0.1091, 0.192, 0.6957], ["Ga", 0.0591, 0.2272, 0.0837]]}, "run_times": ["r²SCAN and HSE06 on the channel's crystal in our DFT code (8 atoms): 44 s on 16 vCPUs (Intel Xeon).", "melt, quench and vibrations of the glass with PET-MAD, 6 runs (125 atoms): 2,563 to 3,198 s each on 4 vCPUs (AMD EPYC).", "r²SCAN relaxation of the glass in our DFT code, 6 runs (125 atoms): 83 to 258 s each on 16 vCPUs (AMD EPYC).", "levels of the glass in our DFT code, once with HSE06 and twice with dielectric-dependent PBE0, 6 runs (125 atoms): 264 to 330 s each on 16 vCPUs (AMD EPYC).", "melt and quench of the insulator on the channel with PET-MAD, 10 runs (254 atoms): 1,251 to 1,963 s each on 16 vCPUs (AMD EPYC).", "r²SCAN relaxation of the stack in our DFT code, 10 runs (254 atoms): 256 to 722 s each on 16 vCPUs (AMD EPYC, Intel Xeon)."]}